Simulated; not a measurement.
{"material": "amorphous SiO₂/largely crystalline HfO₂ with an oxide layer of 50% Sr and 50% Ti", "family": "dipole layers between amorphous silica and largely crystalline hafnia", "design": {"dopant": "Sr", "codopant": "Ti", "share": 50}, "added_cations_1e14_per_cm2": {"Sr": 3.63, "Ti": 3.63}, "method": "Learned potentials made this structure. NEP89 quenched the two films, and PET-MAD relaxed them, and then, with every mass set to 25 u, melted the middle of the stack at 5000 K, held it at 3200 K for 4.5 ps, cooled it to 1400 K in 9 ps and then to 100 K, and relaxed it. r²SCAN at 500 eV (PAW, Γ point, dipole correction) then relaxed it for up to 12 steps, towards 0.12 eV/Å. Atoms tagged 0 stayed where the potentials put them, and those tagged 2 moved as one body. The undoped stacks' and crystalline oxides' values were calculated beforehand in the DFT code, with the same PAW files. A threshold shift is the vacuum step of a blank, which is the same stack with a layer of HfO₂, less this stack's.", "check_against_measurements": "This method missed its check: for six elements, differences between mean shifts were 0.32 V off, where 0.25 was allowed and predicting no change gives 0.44. That supports a large change's direction, and not its size. The other quantities are unchecked. Measured with Sr alone, in other stacks: the most negative of five caps of unknown dose (Kirsch et al., Applied Physics Letters, 2008), whose shifts were 0.25 to 0.6 V in size (Sivasubramani et al., VLSI Symposium 2007). Measured with Ti alone, in other stacks: about +0.25 V for 1 nm of its oxide (Maeng et al., Applied Physics Letters 96, 082905, 2010).", "limits": "There is no silicon channel, gate metal or fixed charge, and the layer was put at the interface by hand. The potentials have no explicit long-range electrostatics. PET-MAD's energies favour large dipoles more than r²SCAN's do, so it probably exaggerates differences between layers. The slab's free faces can set its gap. The melt's height is fixed by an assumed volume for each oxide, which the added thickness mostly repeats.", "note": "This is one small glass. Its step scatters from glass to glass by 0.6 to 1.2 V, depending on the layer, so only the mean of many is a prediction. A state's shares are as the DFT code divides it among the atoms, and another division would give other shares.", "zero_of_the_shifts": "The blank only adds HfO₂ to HfO₂, which should shift nothing, yet its vacuum step lies 0.26 ± 0.05 V from that of the stack with no layer, for an unknown cause. So the zero of these shifts is unsure by about that much, and those from the blank were mostly more negative than the measured ones.", "threshold_shift_of_all_cells_V": {"mean": -0.597, "standard_error": 0.075, "cells": 128, "mean_from_the_stack_with_no_layer": -0.332}, "r2SCAN": {"vacuum_step_hafnia_less_silica_eV": -2.064, "slab_gap_eV": 2.877, "highest_filled_state_shares": {"O": 0.95, "Si": 0.04, "Hf": 0.0, "Sr": 0.01, "Ti": 0.0}, "lowest_empty_state_shares": {"O": 0.21, "Si": 0.01, "Hf": 0.05, "Sr": 0.0, "Ti": 0.72}, "threshold_shift_V": 0.21, "largest_force_left_eV_per_angstrom": 0.097, "dopants": {"Sr": {"effective_coordination_number": 5.45, "oxygen_bond_angstrom": 2.495, "share_of_its_oxygens_on_Si": 0.48, "share_of_its_oxygens_on_Hf": 0.43}, "Ti": {"effective_coordination_number": 4.29, "oxygen_bond_angstrom": 1.865, "share_of_its_oxygens_on_Si": 0.35, "share_of_its_oxygens_on_Hf": 0.47}}, "Si_O_Si_bridges": 42, "oxygens_on_one_Si": 12, "O_O_bonds": 0}, "structure_from_the_learned_potentials": {"cell_angstrom": [10.5, 10.5, 29.0], "elements": "O O O O O O O O O O Si O O Si O Si O Si Si Si O O Si O Si Si O O O O O O O O O Si Si Si Si O O O O Si Si Si Si O O O O O O Si O Si Si Si O Si Si O O O Si O O O O O O O Hf O O Hf O O O Hf Hf O Hf O Hf Hf Hf Hf O Hf O O Hf O O O Hf Hf Hf O O O O O O O O O O O O Hf Hf O Hf Hf O O O Hf O O Hf O O O O O Hf O O O O O O Hf O O Hf O O O O Hf Sr Ti Ti O O O O Ti O O O O Sr Sr O O Sr O O Ti", "tags": "00000010100110011001011100111000000101111111001101010010101110101011111111121122221111221121212211222221111222121122121111112121212212212211222211111111111111111111", "positions_angstrom": [[5.554, 1.892, 6.191], [6.562, 4.452, 5.683], [10.26, 9.547, 7.628], [0.335, 1.472, 8.747], [4.855, 10.169, 7.555], [3.696, 0.195, 5.215], [9.757, 7.138, 10.023], [0.95, 10.071, 5.301], [1.857, 7.403, 9.05], [6.982, 8.707, 7.656], [5.445, 3.518, 6.485], [4.047, 5.169, 14.499], [5.326, 2.582, 10.343], [2.313, 3.588, 6.119], [0.058, 5.784, 7.894], [3.444, 7.345, 9.555], [9.332, 3.371, 16.906], [0.138, 5.9, 6.279], [1.889, 1.726, 8.351], [3.398, 1.246, 13.635], [4.656, 7.613, 8.46], [3.623, 5.756, 9.909], [8.796, 3.028, 15.374], [5.478, 6.132, 12.474], [2.177, 0.62, 5.675], [10.296, 10.442, 8.957], [6.942, 3.885, 11.987], [9.372, 9.754, 15.341], [7.716, 3.466, 9.603], [8.821, 9.131, 5.598], [3.919, 3.954, 6.027], [5.776, 3.847, 8.075], [0.394, 7.495, 5.93], [2.238, 0.575, 7.283], [6.264, 9.827, 5.415], [7.625, 10.266, 10.298], [7.304, 8.705, 6.043], [3.814, 2.247, 10.773], [2.579, 5.078, 10.94], [6.448, 5.678, 10.091], [8.651, 0.144, 9.162], [3.86, 7.755, 13.694], [3.665, 8.355, 10.767], [1.064, 2.51, 14.685], [7.601, 5.665, 6.125], [6.919, 4.729, 8.879], [6.88, 2.721, 10.803], [1.342, 6.26, 16.346], [7.612, 5.646, 7.747], [1.693, 3.744, 15.491], [9.173, 5.46, 5.678], [8.105, 9.006, 11.244], [2.057, 3.175, 7.666], [10.387, 9.056, 6.086], [0.474, 9.822, 10.227], [5.102, 0.3, 6.071], [4.046, 6.202, 13.284], [5.566, 8.991, 8.421], [2.73, 5.874, 12.35], [9.075, 7.643, 11.433], [6.752, 5.501, 11.686], [7.103, 7.134, 5.588], [8.03, 6.464, 11.988], [1.957, 2.213, 5.252], [0.546, 6.431, 9.304], [1.336, 4.87, 5.769], [6.115, 9.701, 9.834], [8.109, 4.507, 15.155], [2.99, 3.558, 11.207], [1.079, 5.269, 10.344], [2.941, 1.556, 9.601], [7.337, 1.173, 11.154], [6.612, 3.035, 19.386], [8.264, 6.873, 16.486], [8.285, 6.934, 20.025], [1.271, 7.166, 22.253], [4.659, 6.882, 20.113], [10.226, 8.543, 17.64], [8.271, 5.801, 23.729], [10.021, 4.501, 23.358], [4.774, 1.917, 22.256], [4.774, 5.798, 23.725], [10.061, 5.029, 19.906], [6.163, 1.64, 17.892], [10.042, 0.11, 19.758], [4.36, 1.646, 16.915], [6.519, 9.75, 23.355], [6.524, 4.505, 23.356], [6.354, 7.389, 18.268], [4.432, 8.04, 18.06], [6.52, 8.277, 21.963], [1.377, 4.125, 19.682], [1.27, 1.915, 22.257], [1.167, 6.614, 20.049], [1.27, 8.606, 23.778], [8.269, 0.548, 23.732], [3.037, 5.155, 16.185], [6.531, 0.141, 19.462], [10.019, 9.752, 23.356], [3.022, 3.027, 21.972], [10.022, 3.027, 21.97], [8.268, 8.607, 23.775], [4.775, 3.358, 23.782], [3.271, 10.142, 13.792], [10.247, 0.619, 17.847], [3.156, 6.1, 18.175], [1.211, 1.439, 20.141], [4.768, 0.548, 23.728], [10.021, 8.277, 21.966], [3.021, 8.278, 21.966], [8.272, 9.536, 19.755], [8.271, 7.165, 22.251], [3.18, 5.081, 19.85], [1.966, 2.014, 13.431], [4.77, 7.166, 22.251], [3.022, 4.501, 23.358], [4.779, 9.653, 19.405], [1.272, 5.797, 23.726], [5.179, 1.731, 20.174], [6.501, 5.943, 19.665], [3.956, 7.288, 16.218], [7.291, 9.761, 17.439], [1.196, 7.239, 18.103], [5.081, 4.346, 19.861], [8.272, 3.358, 23.782], [10.17, 7.861, 12.566], [10.018, 5.749, 21.77], [6.852, 4.692, 17.947], [8.271, 1.915, 22.258], [2.918, 0.992, 18.076], [1.271, 3.355, 23.785], [3.014, 0.5, 21.771], [9.866, 5.788, 18.121], [3.021, 5.75, 21.772], [10.017, 0.499, 21.772], [2.701, 10.391, 19.71], [4.771, 8.606, 23.779], [6.518, 0.5, 21.772], [8.286, 8.11, 18.178], [4.364, 9.798, 16.543], [1.268, 0.547, 23.73], [6.523, 5.75, 21.768], [6.524, 3.028, 21.968], [3.02, 9.753, 23.356], [1.108, 2.629, 17.811], [3.425, 8.844, 15.304], [7.61, 10.421, 15.632], [1.601, 8.952, 15.663], [7.827, 1.743, 15.324], [10.02, 2.83, 14.3], [0.994, 9.394, 20.075], [8.336, 5.101, 16.921], [4.032, 1.304, 12.104], [8.143, 4.294, 20.046], [2.569, 8.697, 18.4], [4.21, 1.797, 14.912], [5.394, 9.184, 12.358], [1.699, 9.075, 11.967], [3.702, 3.522, 17.266], [8.034, 1.635, 20.025], [10.066, 7.226, 14.849], [1.057, 1.213, 15.685], [6.634, 9.735, 14.44], [0.296, 10.148, 16.359]]}, "structure_after_r2SCAN": {"cell_angstrom": [10.5, 10.5, 29.0], "elements": "O O O O O O O O O O Si O O Si O Si O Si Si Si O O Si O Si Si O O O O O O O O O Si Si Si Si O O O O Si Si Si Si O O O O O O Si O Si Si Si O Si Si O O O Si O O O O O O O Hf O O Hf O O O Hf Hf O Hf O Hf Hf Hf Hf O Hf O O Hf O O O Hf Hf Hf O O O O O O O O O O O O Hf Hf O Hf Hf O O O Hf O O Hf O O O O O Hf O O O O O O Hf O O Hf O O O O Hf Sr Ti Ti O O O O Ti O O O O Sr Sr O O Sr O O Ti", "tags": "00000010100110011001011100111000000101111111001101010010101110101011111111121122221111221121212211222221111222121122121111112121212212212211222211111111111111111111", "positions_angstrom": [[5.554, 1.892, 6.191], [6.562, 4.452, 5.683], [10.26, 9.547, 7.628], [0.335, 1.472, 8.747], [4.855, 10.169, 7.555], [3.696, 0.195, 5.215], [9.715, 7.075, 10.042], [0.95, 10.071, 5.301], [1.829, 7.386, 9.093], [6.982, 8.707, 7.656], [5.445, 3.518, 6.485], [3.772, 5.06, 14.504], [5.301, 2.508, 10.396], [2.313, 3.588, 6.119], [0.058, 5.784, 7.894], [3.441, 7.312, 9.54], [8.993, 3.338, 16.752], [0.138, 5.9, 6.279], [1.889, 1.726, 8.351], [3.075, 1.12, 13.568], [4.656, 7.613, 8.46], [3.598, 5.715, 9.87], [8.434, 2.859, 15.258], [5.386, 5.942, 12.528], [2.177, 0.62, 5.675], [10.296, 10.442, 8.957], [6.938, 3.82, 11.991], [9.006, 9.549, 15.213], [7.692, 3.442, 9.597], [8.821, 9.131, 5.598], [3.919, 3.954, 6.027], [5.776, 3.847, 8.075], [0.394, 7.495, 5.93], [2.238, 0.575, 7.283], [6.264, 9.827, 5.415], [7.621, 10.234, 10.3], [7.304, 8.705, 6.043], [3.774, 2.22, 10.796], [2.552, 5.05, 10.909], [6.42, 5.64, 10.112], [8.65, 0.127, 9.173], [3.83, 7.668, 13.709], [3.658, 8.305, 10.761], [0.692, 2.332, 14.536], [7.601, 5.665, 6.125], [6.919, 4.729, 8.879], [6.869, 2.677, 10.796], [0.917, 6.036, 16.307], [7.612, 5.646, 7.747], [1.337, 3.567, 15.332], [9.173, 5.46, 5.678], [8.074, 8.954, 11.232], [2.057, 3.175, 7.666], [10.387, 9.056, 6.086], [0.463, 9.808, 10.222], [5.102, 0.3, 6.071], [3.95, 6.107, 13.306], [5.566, 8.991, 8.421], [2.663, 5.882, 12.3], [8.994, 7.575, 11.435], [6.684, 5.424, 11.712], [7.103, 7.134, 5.588], [7.939, 6.422, 12.031], [1.957, 2.213, 5.252], [0.521, 6.402, 9.313], [1.336, 4.87, 5.769], [6.106, 9.688, 9.832], [7.575, 4.238, 15.01], [2.981, 3.546, 11.233], [1.049, 5.215, 10.321], [2.934, 1.553, 9.595], [7.338, 1.136, 11.159], [6.119, 2.717, 19.318], [7.733, 6.673, 16.303], [7.841, 6.588, 20.006], [0.794, 6.808, 22.173], [4.185, 6.566, 20.029], [9.804, 8.309, 17.432], [7.793, 5.443, 23.649], [9.544, 4.143, 23.278], [4.296, 1.559, 22.176], [4.296, 5.44, 23.645], [9.516, 4.841, 19.771], [5.725, 1.368, 17.804], [9.562, -0.109, 19.637], [3.908, 1.395, 16.869], [6.042, 9.392, 23.275], [6.046, 4.147, 23.276], [5.954, 7.139, 18.254], [3.999, 7.736, 18.053], [6.042, 7.919, 21.883], [0.836, 3.927, 19.507], [0.793, 1.557, 22.177], [0.687, 6.373, 19.983], [0.792, 8.248, 23.698], [7.791, 0.19, 23.652], [2.628, 4.946, 16.109], [6.112, -0.206, 19.342], [9.541, 9.394, 23.276], [2.544, 2.669, 21.892], [9.544, 2.669, 21.89], [7.79, 8.249, 23.695], [4.297, 3.0, 23.702], [2.985, 10.013, 13.705], [9.81, 0.394, 17.716], [2.716, 5.873, 18.108], [0.74, 1.169, 20.065], [4.29, 0.19, 23.648], [9.544, 7.919, 21.886], [2.543, 7.92, 21.886], [7.865, 9.202, 19.673], [7.793, 6.807, 22.171], [2.7, 4.776, 19.733], [1.625, 1.84, 13.299], [4.292, 6.808, 22.171], [2.545, 4.143, 23.278], [4.327, 9.363, 19.353], [0.794, 5.439, 23.646], [4.714, 1.4, 20.085], [6.038, 5.631, 19.59], [3.523, 7.116, 16.189], [6.92, 9.49, 17.402], [0.75, 7.037, 18.043], [4.602, 4.042, 19.788], [7.794, 3.0, 23.702], [10.073, 7.765, 12.584], [9.541, 5.391, 21.69], [6.371, 4.443, 17.853], [7.794, 1.557, 22.178], [2.436, 0.74, 17.993], [0.793, 2.997, 23.705], [2.536, 0.142, 21.691], [9.256, 5.783, 18.053], [2.544, 5.392, 21.692], [9.539, 0.141, 21.692], [2.23, 10.122, 19.608], [4.293, 8.248, 23.699], [6.041, 0.142, 21.692], [7.924, 7.76, 18.121], [3.992, 9.666, 16.488], [0.79, 0.189, 23.65], [6.045, 5.392, 21.688], [6.046, 2.67, 21.888], [2.542, 9.395, 23.276], [0.676, 2.404, 17.684], [3.127, 8.691, 15.242], [7.284, 10.225, 15.658], [1.272, 8.791, 15.545], [7.536, 1.537, 15.345], [9.645, 2.692, 14.166], [0.485, 9.129, 19.888], [7.777, 4.92, 16.724], [3.878, 1.26, 12.129], [7.667, 3.985, 19.932], [2.153, 8.461, 18.31], [3.795, 1.676, 14.898], [5.225, 9.248, 12.328], [1.604, 8.851, 11.908], [3.209, 3.305, 17.269], [7.562, 1.305, 19.949], [9.695, 7.058, 14.788], [0.642, 1.045, 15.545], [6.252, 9.616, 14.478], [-0.073, 9.941, 16.227]]}, "run_times": ["melt and quench of 2 cells with the learned potential PET-MAD, 64 runs (164 atoms): 2,207 to 5,026 s each on 4 vCPUs (AMD EPYC, Intel Xeon).", "r²SCAN relaxation, 128 runs (164 atoms): 118 to 1,129 s each on 16 vCPUs (AMD EPYC, Intel Xeon).", "HSE06 single point, 4 runs (164 atoms): 443 to 894 s each on 16 vCPUs (AMD EPYC, Intel Xeon)."]}